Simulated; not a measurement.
{"formula": "TlCdF3", "space_group": "R3c", "property": "Bader charges", "method": {"name": "r²SCAN, with Bader's analysis of the density", "program": "our DFT code", "known_error": "In our tests on over 100 crystals, our DFT code's and VASP's mean charges of an element differed by 0.01 e in the median, and by about 0.3 e at most, in perchlorates, where our DFT code's match a calculation with all the electrons."}, "notes": ["A Bader charge is not an oxidation state: in a salt it's usually smaller, and in an alloy it also counts how the atoms share the space.", "Our own script averages the atoms' charges, and gives any maximum of the density on a bond between two like atoms of a non-metal or metalloid to those atoms.", "The values leave out spin–orbit coupling.", "The remaining notes are on the crystal's structure and ground state.", "Without spin–orbit coupling, the gap in r²SCAN of a halide of Tl or Pb is typically about 10% too narrow.", "With spin–orbit coupling a gap in r²SCAN is usually too narrow, so it needn't be nearer the real one than the gap without."], "values": {"mean_charges_e": {"Tl": 0.89, "Cd": 1.5, "F": -0.79}, "mean_basin_volumes_Å3": {"Tl": 27.7, "Cd": 13.7, "F": 14.4}}, "structure": {"cell": {"a": 6.246, "c": 15.04}, "sites": [["Tl", "6a", 0, 0, 0], ["Cd", "6a", 0, 0, 0.2466], ["F", "18b", 0.1157, 0.338, 0.3269]], "relaxed_in": "r²SCAN", "starting_structure": "a calculated one from the Alexandria database"}, "ground_state": {"method": "r²SCAN", "program": "our DFT code", "energy_above_hull_meV_per_atom": 0, "magnetic_order": "none"}, "run_times": {"this_property": ["Our DFT code, r²SCAN single point with Bader charges (10 atoms, 6×6×6 k-mesh): 17 s on 4 vCPUs (Intel Xeon)."]}}